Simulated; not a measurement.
{"formula": "Ba2CrF6", "space_group": "Cmce", "property": "electric field gradients and quadrupole couplings", "method": {"name": "r²SCAN+U (U = 1 eV on Cr)", "program": "dft", "known_error": "In our tests on 74 crystals, none a known magnet or with a U, 83 quadrupole couplings lay typically 10% from the measured ones, but small ones can be far off, and in four salts with nearly degenerate d orbitals Fe's Mössbauer splittings were mostly 1.6 to 3 times too large."}, "notes": ["The gradients are for atoms at rest. Vzz is the tensor's principal value of largest size. A coupling is the size of eQVzz/h, for the isotope's tabulated quadrupole moment Q (Stone, IAEA, INDC(NDS)-0833, 2021). A site's number counts its element's sites in the structure's order.", "The gradients are those of the magnetic state, whose order, uneven filling of the orbitals or slight distortion can give a site a gradient or an asymmetry that the structure's symmetry forbids. Where it makes a site's atoms differ, the largest is given. An NQR line leaves out the hyperfine field of that order, which would split it.", "The remaining notes are on the crystal's structure and ground state.", "In our tests on five chlorides and bromides, the gap in r²SCAN with a U was up to 1.5 eV too narrow. We have tested no fluoride, whose gap may be several eV too narrow.", "r²SCAN+U can choose the wrong magnetic order, or give one to a crystal that really has none."], "caution": "The crystal's structure or ground state is in some doubt; see the notes after the results.", "structure": {"cell": {"a": 15.96, "b": 5.914, "c": 5.993}, "sites": [["Ba", "8d", 0.3468, 0, 0], ["Cr", "4a", 0, 0, 0], ["F", "8d", 0.1224, 0, 0], ["F", "8e", 0.25, 0.2481, 0.25], ["F", "8f", 0, 0.301, 0.1485]], "relaxed_in": "r²SCAN+U (U = 1 eV on Cr)", "starting_structure": "a calculated one from the Materials Project"}, "values": {"sites": {"Ba": {"Vzz_1e21_V_per_m2": 4.79, "asymmetry": 0.61, "Vzz_axis": "at 38° to its shortest bond (to F)", "isotope": "137Ba", "quadrupole_coupling_size_MHz": 27.3, "highest_NQR_line_MHz": 14.5}, "Cr": {"Vzz_1e21_V_per_m2": -2.35, "asymmetry": 0.38, "isotope": "53Cr", "quadrupole_coupling_size_MHz": 8.52, "highest_NQR_line_MHz": 4.36}, "F1": {"Vzz_1e21_V_per_m2": 3.31, "asymmetry": 0.25}, "F2": {"Vzz_1e21_V_per_m2": 0.88, "asymmetry": 0.23}, "F3": {"Vzz_1e21_V_per_m2": 5.36, "asymmetry": 0.13}}}, "ground_state": {"method": "r²SCAN+U", "program": "dft", "energy_above_hull_meV_per_atom": 34, "magnetic_order": "ferromagnetic", "kind_of_order_is_decided_in_this_method": false}, "notes_on_the_results": {"notes": ["The remaining notes are on the crystal's structure and ground state.", "The crystal's relaxation moved far from the starting structure.", "The lowest calculated mixture of competing phases rests on the fitted energy of Cr, with which that metal's compounds are usually off by 0.1 eV for each of its atoms, and seldom by over 0.3. Alloys and other metal-rich compounds of Cr are left out in r²SCAN+U, and one of them might lower the mixture.", "The magnetic order is undecided, since the lowest states are too close to rank with confidence.", "The electrons with a U may settle in several states, and this is the lowest that a search found in this cell."]}, "run_times": {"this_property": ["r²SCAN+U single point with electric field gradients (18 atoms, 160 k-points, spin-polarised): 24 s on 16 vCPUs (AMD EPYC)."]}}